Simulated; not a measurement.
{"step": "CH3C(O)CHCHCHCH* → CH3C(O)CHCCHCH* + H*", "face": "Ir(111)", "about": "Part of a network of reactions for the thermal atomic layer deposition of Ir on itself. The slab was cut from the crystal at rev-vdW-DF2's lattice (a = 3.859 Å), and is 11.1 Å thick, with its lowest 67% of atoms held. In rev-vdW-DF2's tests of this slab with Cl, CO and an adatom, a finer k-mesh than the energies' moved an energy of adsorption by up to 0.02 eV (1.0%), a wider cell (where the site was the same) by 0.05 eV (2.3%), and more held layers by 0.06 eV (2.9%), where the percentages are of those energies' mean size.", "method": "Plane-wave PAW DFT in our DFT code. rev-vdW-DF2 made the structures and vibrations, from starts that learned potentials proposed, and r²SCAN+rVV10, optB88-vdW and RPBE are single points on those structures. optB88-vdW is close kin to rev-vdW-DF2, so their agreement shows little, and RPBE has no dispersion, so it binds large fragments too weakly. A star marks what is adsorbed. Each fragment is alone in its cell on a clean face, where a film that grows is crowded and rough. Energies are electronic, with no zero-point energy unless they say so. The slab is Ir96, with its lowest 64 atoms held, in a cell of 1.03 nm² by 30 Å, with a dipole correction. Its k-mesh is 2×2 shifted for structures and 3×3 shifted for energies, which are extrapolated from a Gaussian smearing of 0.2 eV. Each energy had a search for lower electronic states. rev-vdW-DF2's also tested for a magnet, and the other methods have spin only where it found one. Wavenumbers are with the slab held still, so by the reduced mass the stretch of a bond to one of its atoms is too low, by up to about half where that atom is much the lighter. Reactants and products are each at their lowest found, and apart, from runs that aren't among those timed here. Atoms count as bonded within 1.22 times the sum of their covalent radii plus 0.1 Å, and hollows of different stacking aren't told apart.", "search": "The learned potential PET-MAD began 18 scans and 40 guesses with the bonds half made, and refined the lowest, which it also tried at 24 other places. Another learned potential climbed from 32 copies of the lowest tops. DFT tried 3 of the lowest paths, and a lower one may exist. Moves between sites and conformers are taken to be faster than the step. One calculator jumped between all these structures, which is the likely cause of any warning on its trajectory's energy.", "known_errors": ["Against 15 barriers of small molecules on Ru, Rh, Ir and NiAl, derived from measurements (three are those of functionals that match molecular beams, one of them RPBE), the mean absolute error was 0.41 eV (46% of the mean size) in rev-vdW-DF2, 0.50 (55%) in r²SCAN+rVV10, 0.35 (39%) in optB88-vdW and 0.16 (18%) in RPBE. On average rev-vdW-DF2 put the 7 from the gas 0.56 eV (77%) too low, the 5 splittings on the surface 0.29 eV (31%) too low and the 3 recombinations 0.28 eV (22%) too high. In rev-vdW-DF2, 29 differences between them of over 0.2 eV (0.87 on average) were 58% off, and 86% had the right sign. So rev-vdW-DF2 missed our pass mark (0.2 eV and 25%, with differences under 50% off and 85% right in sign). RPBE met it. Trends between faces are barely tested. No measured case had a halogen, a precursor or a large ligand, or was on Mo or a silicide.", "A random 162 steps were searched again on PET-MAD alone, about three times as hard and from another seed. In rev-vdW-DF2 its top was over 0.1 eV lower (about 14% of a typical barrier) in 24, and that much higher in 11. Only 10 of the lower ones were converged saddles that lead to the products, and those were at most 0.5 eV lower.", "As a test of the program alone, VASP made r²SCAN+rVV10 single points on the same structures for 1099 steps of smaller fragments without spin. Its barriers differed from our DFT code's by a mean 0.004 eV (0.6% of their mean size), and by at most 0.03."], "outcome": "The top is a saddle that was converged on DFT's forces, with a negative curvature along its mode. DFT relaxations from its two sides gave the structures before and after it. Those could stop at 0.05 eV/Å, so either may be a shelf and no true minimum.", "top_above_the_reactants_eV": {"rev-vdW-DF2": 0.46, "r²SCAN+rVV10": 0.37, "optB88-vdW": 0.55, "RPBE": 0.5, "range": "0.18 eV, 38% of their mean size (0.18 eV without RPBE)"}, "reaction_energy_eV": {"rev-vdW-DF2": -0.28, "r²SCAN+rVV10": -0.42, "optB88-vdW": -0.23, "RPBE": -0.28, "range": "0.19 eV, 63% of their mean size (0.19 eV without RPBE)", "signs": "agree"}, "rates": {"about": "By transition-state theory, at kT/h over the highest in free energy of the top and the two sides, with no tunnelling, diffusion or count of equivalent paths. Where two fragments meet, a constant is per site, and is to be multiplied by both coverages. The adsorbate's atoms vibrate harmonically on a rigid slab, with imaginary modes and those under 50 cm⁻¹ raised to that, which understates the entropy of what is loosely bound.", "°C": [200, 300, 400], "forward": {"rev-vdW-DF2_zero_point_change_to_the_top_eV": -0.14, "rev-vdW-DF2_prefactor_over_the_top_at_300_°C_per_s": "1.9e+13", "log10_rate_constant_per_s": {"rev-vdW-DF2": [9.8, 10.5, 10.9], "r²SCAN+rVV10": [10.8, 11.3, 11.6], "optB88-vdW": [8.8, 9.7, 10.3], "RPBE": [9.3, 10.1, 10.6], "range": [2.0, 1.6, 1.3], "range_without_RPBE": [2.0, 1.6, 1.3]}}, "backward": {"rev-vdW-DF2_zero_point_change_to_the_top_eV": -0.03, "rev-vdW-DF2_prefactor_over_the_top_at_300_°C_per_s": "8.7e+12", "log10_rate_constant_per_s": {"rev-vdW-DF2": [5.3, 6.7, 7.6], "r²SCAN+rVV10": [4.8, 6.3, 7.3], "optB88-vdW": [5.0, 6.4, 7.4], "RPBE": [4.9, 6.3, 7.3], "range": [0.5, 0.4, 0.3], "range_without_RPBE": [0.5, 0.4, 0.3]}}}, "in_rev-vdW-DF2": {"apart": {"CH3C(O)CHCHCHCH*": "C to 2 Ir; C to 1 Ir (×3); O to 1 Ir", "CH3C(O)CHCCHCH*": "C to 2 Ir; C to 1 Ir (×2); C to 3 Ir; O to 1 Ir", "H*": "H to 1 Ir"}, "along_the_path": {"before": {"eV_against_the_top_on_the_structures_mesh": -0.43, "parting_C5–H6_Å": 1.11, "bonded": "C to 2 Ir; C to 1 Ir (×3); O to 1 Ir"}, "top": {"eV_against_the_top_on_the_structures_mesh": 0.0, "parting_C5–H6_Å": 1.41, "bonded": "C to 2 Ir; C to 1 Ir (×2); C to 3 Ir; H to 1 Ir; O to 1 Ir"}, "after": {"eV_against_the_top_on_the_structures_mesh": -0.53, "parting_C5–H6_Å": 2.63, "bonded": "C to 2 Ir; C to 1 Ir (×2); C to 3 Ir; H to 2 Ir; O to 1 Ir"}}, "at_the_top": {"bonds_to_the_slab_Å": {"C1–Ir(s)": [2.01, 2.34], "C3–Ir(s)": [2.18], "C5–Ir(s)": [2.09, 2.41, 2.49], "H6–Ir(s)": [1.69], "C7–Ir(s)": [2.17], "O14–Ir(s)": [2.12]}, "own_bonds_Å": {"C1–C3": 1.44, "C3–C5": 1.45, "C5–C7": 1.48, "C7–C9": 1.46, "C9–C10": 1.5, "C9–O14": 1.26}, "bader_charge_e": -0.51, "bader_charges_e": {"C1": -0.24, "C3": -0.08, "C5": -0.17, "C7": -0.1, "C9": 0.83, "C10": 0.01, "O14": -1.07}, "work_function_eV": {"clean": 5.75, "with_it": 4.22}, "d_band_centre_of_the_bonded_atoms_when_clean_eV": -2.13, "largest_move_of_a_slab_atom_Å": 0.14, "wavenumbers_cm-1": "658i 43 99 113 146 215 231 246 304 349 422 465 518 526 586 599 628 696 743 874 887 933 956 992 1016 1108 1148 1192 1200 1328 1347 1365 1403 1417 1501 1830 2915 2941 2995 3004 3022 3062", "structure_Å": "C1 0.00 0.00 1.68; H2 0.18 -0.92 2.26; C3 -1.11 0.78 2.16; H4 -1.75 0.39 2.96; C5 -1.32 2.14 1.72; H6 -0.14 2.90 1.82; C7 -2.53 2.85 2.19; H8 -3.19 2.22 2.79; C9 -2.44 4.21 2.70; C10 -3.20 4.54 3.95; H11 -3.06 5.59 4.22; H12 -4.27 4.34 3.77; H13 -2.89 3.89 4.78; O14 -1.79 5.14 2.16; Ir(s) 1.16 0.44 0.10; Ir(s) -1.66 0.41 0.08; Ir(s) -0.19 2.87 0.12; Ir(s) -3.05 2.86 0.08; Ir(s) -1.61 5.22 0.04"}}, "run_times": ["a search for a fragment's poses with the learned potential PET-MAD (110 atoms): 1,038 s on 16 vCPUs (AMD EPYC).", "a search for a step's saddles with the learned potential PET-MAD (110 atoms): 852 s on 16 vCPUs (AMD EPYC).", "rev-vdW-DF2 search for a saddle and its ends in our DFT code, with the learned potential PET-MAD choosing the steps (110 atoms): 1,633 s on 16 vCPUs (AMD EPYC).", "rev-vdW-DF2 relaxation of a slab in our DFT code (96 atoms): 58 s on 16 vCPUs (AMD EPYC).", "rev-vdW-DF2 single point on a slab in our DFT code, with a search for lower electronic states, 3 runs (96 to 110 atoms): 37 to 697 s each on 16 vCPUs (AMD EPYC).", "r²SCAN+rVV10 single point on a slab in our DFT code, with a search for lower electronic states, 2 runs (96 to 110 atoms): 276 to 374 s each on 16 vCPUs (AMD EPYC).", "optB88-vdW single point on a slab in our DFT code, with a search for lower electronic states, 2 runs (96 to 110 atoms): 70 to 120 s each on 16 vCPUs (AMD EPYC).", "RPBE single point on a slab in our DFT code, with a search for lower electronic states, 2 runs (96 to 110 atoms): 52 to 93 s each on 16 vCPUs (AMD EPYC).", "searches for saddles and their ends with a learned potential, and not DFT (110 atoms): 26 s on one shared H100.", "rev-vdW-DF2 force constants of an adsorbate by finite differences in our DFT code, 3 runs (110 atoms): 972 to 1,140 s each on 16 vCPUs (AMD EPYC)."]}